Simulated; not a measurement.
{"formula": "Au5Zn5Al2", "space_group": "R-3m", "property": "plasma frequency and Fermi velocity", "method": {"name": "r²SCAN", "program": "The DFT code and BoltzTraP2 26.3.1", "known_error": "In our tests on 28 metals, its plasma frequencies missed the measured ones by 13% in the median and were mostly too high, most of all in the magnets Fe and FeSn, at 1.7 and 2.6 times the measured."}, "notes": ["BoltzTraP2 interpolated the bands from 2101 irreducible k-points. The sums over the Fermi surface are at 300 K, without spin–orbit coupling. The plasma frequency is Drude's, unscreened. All electrons are taken to have one mean free path λ, which isn't calculated. Correlations that make electrons heavier are left out."], "structure": {"cell": {"a": 4.356, "c": 36.077}, "sites": [["Au", "3a", 0, 0, 0], ["Au", "6c", 0, 0, 0.1433], ["Au", "6c", 0, 0, 0.3877], ["Zn", "3b", 0, 0, 0.5], ["Zn", "6c", 0, 0, 0.2209], ["Zn", "6c", 0, 0, 0.3039], ["Al", "6c", 0, 0, 0.0743]], "relaxed_in": "r²SCAN", "starting_structure": "a calculated one from the Alexandria database"}, "values": {"plasma_frequency_eV": 6.93, "rms_fermi_velocity_1e5_m_per_s": 11.7, "resistivity_times_mean_free_path_1e-16_ohm_m2": 12.5, "lowest_plasma_frequency_eV": 5.43, "highest_plasma_frequency_eV": 7.57, "resistivity_times_mean_free_path_along_best_axis_1e-16_ohm_m2": 10.7, "resistivity_times_mean_free_path_along_worst_axis_1e-16_ohm_m2": 18.8}, "ground_state": {"method": "r²SCAN", "program": "dft", "energy_above_hull_meV_per_atom": 84, "magnetic_order": "none"}, "notes_on_the_results": {"notes": ["The plasma frequency is 7.57 eV in the ab plane and 5.43 along c, with a root mean square of 6.93. On their own k-mesh, these sums have 0.22 states per eV and atom at the Fermi level.", "The resistivity times λ is 10.7 × 10⁻¹⁶ Ω m² in the ab plane and 18.8 along c, with a harmonic mean of 12.5.", "The remaining notes are on the crystal's structure and ground state.", "The crystal's relaxation began in space group C2/m with 12 atoms in the primitive cell, and ended within 0.03 Å of the higher symmetry of space group R-3m."]}, "run_times": {"this_property": ["r²SCAN single point with band energies, 9 runs (12 atoms, 243 k-points): from 11 s (bands at 107 k-points) to 26 s (bands at 787 k-points) on 16 vCPUs (AMD EPYC), summing to 3.0 min.", "BoltzTraP2, band interpolation and Boltzmann transport, 4 runs (12 atoms, 8 bands): from 16 s (304 irreducible k-points) to 37 s (2,101 irreducible k-points) on 4 vCPUs (AMD EPYC), summing to 89 s.", "Together these used 54 vCPU-minutes."]}}